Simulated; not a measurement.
{"defect": "interstitial H", "place": "1.8 Å into the amorphous SiO₂ from interface 1, strained Si₀.₇₅Ge₀.₂₅(001) under SiO₂", "stack": "SiO₂ on strained Si₀.₇₅Ge₀.₂₅(001)", "series": ["interstitial H in a stack of SiO₂ on strained Si₀.₇₅Ge₀.₂₅(001), by its depth at interface 1, strained Si₀.₇₅Ge₀.₂₅(001) under SiO₂"], "model": "The clean cell has 208 atoms and is 10.9 × 10.9 Å in the plane. It repeats 18 Å of Si₀.₇₅Ge₀.₂₅ and 12 Å of amorphous SiO₂, with no vacuum. In the plane the Si₀.₇₅Ge₀.₂₅ has r²SCAN's lattice constant of Si (a = 5.444 Å). The alloy is ordered, but its atoms that bond to the film's anions are all Si, and so are those that bear H. Its band edges are those of a 16-atom cell of another order, which in r²SCAN lay within 0.06 eV (about 10% of the gap) of the mean of six random 64-atom ones. The film is one small, fully bonded network of about 2.2 g/cm³, which stands in for the glass. The channel's atoms with one, two and three bonds to O number 2, 5 and 2 at interface 1, and 2, 5 and 0 at interface 2. The cell has the bonds of a model of SiO₂ on Si(001). That is one of 48 networks that were annealed by switching bonds under a model of springs, with six H atoms on chosen sorts of site. The learned potential PET-MAD relaxed the lowest, and r²SCAN chose among eight for a low energy, a clean gap, a small field in the channel and a usual density. The cell was aged until 47 anneals and pushes with PET-MAD proposed nothing that r²SCAN put 0.01 eV lower. r²SCAN then relaxed its atoms and its period. A real interface has many local structures, and this is only one. The disorder of so small a cell leaves a built-in field of about 0.5 V/nm in the film, in HSE06, which shifts its levels with depth. The alloy's order has two planes of pure Si and two of half Ge in turn, which a trend with depth will follow. The three planes beside interface 2 have no Ge.", "method": "Plane-wave PAW DFT in our DFT code, with waves that fade out about a cutoff of 510 eV and end at 561, the one k-point (¼, ¼, ¼) and 0.01 eV of Gaussian smearing. The meta-GGA r²SCAN and the screened hybrid HSE06 each relaxed all the atoms, at a fixed lattice. The learned potential PET-MAD, which knows no charge, relaxed 74 starts near this site and proposed 29 forms. Rough neutral single points, and then the relaxed states' orbitals, suggested which charges could be stable with the Fermi level between about -1.6 and 2.5 eV on HSE06's scale below. No charge past ±4 was tried, nor past ±2 in a cell that differs from the clean one only by an O atom or an added H. r²SCAN relaxed the likeliest forms, and some that were built by rule, with the charge +1, 0 or −1. In each charge that it held, it also relaxed any new form among the lowest two that another learned potential found from those forms and 32 or more distortions. That search had two rounds, whose starts and forms are counted together, repeats included. The second had more and other distortions, and handed up to twice as many forms to r²SCAN. HSE06 relaxed the lowest of them and further starts, with the charge +1, 0 or −1. Each charge's lowest state was then solved again, in every functional, with a free spin and a search for lower electronic states. A charge counts only if it stays at the defect. Its periodic images are removed by this study's own solution of Komsa and Pasquarello's model, with a Gaussian charge and a fitted dipole between layers of calculated permittivity, lined up at the far atoms. As a check, HSE06 relaxed each state again in a cell of twice the area, without that search. A layer's band edges are calculated apart, in the same functional on a k-mesh, and lined up by the potential at its inner atoms. They are the bulk material's, and lack a thin layer's confinement, though a monolayer's are those of the lone sheet. A crystal's have r²SCAN's shift from spin–orbit coupling, which nothing else has, and a glass's lie in the tails of its bands. No energy has vibrations or temperature.", "known_errors": "Against 10 measured levels of dangling bonds at Si and SiC under SiO₂, HSE06 was 0.58 eV off on average (28% of the gap). That failed our check, as it did no better between like cases than predicting no change. On Si its +1/0 levels were on average 0.31 eV too low (28%), and its 0/−1 levels 0.13 eV too high (12%). On SiC those of a C adatom over a second-layer C, which may not be the measured centre, were 2.01 eV too high (62%). Against 46 measured levels of main-group defects in bulk crystals, placed in the middle of such stacks' channels, HSE06 gave a value for 43, and was 0.13 eV off on average (7% of the gap). That missed our marks, but beat predicting no change between like cases. Against 24 measured levels of transition metals placed likewise, HSE06 was 0.18 eV off on average (13% of the gap). That passed our check. Against 9 measured levels in insulators, which are less surely assigned, HSE06 gave a value for 7, and was 0.54 eV off on average (8% of the insulator's calculated gap), mostly too low. That missed our marks, but beat predicting no change between like cases. Against 36 measured valence offsets at insulators, HSE06 was 0.73 eV off on average (36% of their size), mostly too low. That missed our marks, but beat predicting no change between like cases. HSE06's isotropic hyperfine couplings were a median of 22% from 9 measured ones. That missed our marks, but beat predicting no change between like cases. A 4×4 k-mesh moved r²SCAN's formation energies of seven defects by up to 0.03 eV (about 1%) in a stack on Si that is 12 Å wide, and a Si vacancy's by 0.18 eV (about 5%) in one of 11 Å. The search for forms had one round unless the method says two, and it can miss a lower one, above all in a glass. After one round, a harder search put some charge over 0.1 eV lower in r²SCAN in 18 of 70 random defects, by 0.55 eV on average (19% of those formation energies) and up to 1.3. After two, a third round did so in 8 of 50 others, by 0.47 eV on average (23% of those formation energies) and up to 1.0. A state with fewer than two unpaired electrons had our DFT code's light search for lower electronic states, and its standard one lowered none of 180 such states. In 139 defects, VASP's r²SCAN levels on the same structures differed by 0.02 eV on average (0.8% of the first layer's HSE06 gap).", "notes": ["The defect may have further levels in its own layer's wider gap, since a charge whose orbital lies in the bands of Si₀.₇₅Ge₀.₂₅ can't be kept on it here.", "At a level outside the gap of Si₀.₇₅Ge₀.₂₅, one of the two charges would in time give its carrier to those bands. It stays at the defect here, since this thin cell's gap is wider or its own atoms hold it."], "conventions": "Edges, levels and orbitals count from each functional's own valence edge of Si₀.₇₅Ge₀.₂₅, where that layer comes nearest to the defect. A formation energy has the Fermi level there, and exchanges atoms with H₂ molecules. Atoms keep their numbers in the clean stack. The near atoms' places count from the defect's centre, with z across the layers. Each is at its periodic image nearest that, so a bond may cross the cell's edge. An IAO charge is an atom's charge in our DFT code's intrinsic atomic orbitals. A distortion includes any shift of whole layers against each other, which so small a cell can exaggerate.", "band_edges_eV": {"HSE06": {"Si₀.₇₅Ge₀.₂₅": {"valence": 0.0, "conduction": 0.91}, "amorphous SiO₂": {"valence": -3.85, "conduction": 3.62}}, "HISS": {"Si₀.₇₅Ge₀.₂₅": {"valence": 0.0, "conduction": 1.17}, "amorphous SiO₂": {"valence": -4.37, "conduction": 4.17}}, "TASK": {"Si₀.₇₅Ge₀.₂₅": {"valence": 0.0, "conduction": 0.84}, "amorphous SiO₂": {"valence": -3.67, "conduction": 4.83}}, "r²SCAN": {"Si₀.₇₅Ge₀.₂₅": {"valence": 0.0, "conduction": 0.57}, "amorphous SiO₂": {"valence": -3.25, "conduction": 3.11}}, "G₀W₀ from HSE06, in the bulk crystal, on HSE06's scale, with no like correction to the defect's levels": {"known_error": "G₀W₀'s edges aren't shown to be better than the hybrids'. It has no vertex terms or vibrations, its gap of Si is 1.41 eV, or 26% over the 1.12 measured at room temperature, and a start from r²SCAN made seven crystals' gaps 6 to 15% narrower.", "Si₀.₇₅Ge₀.₂₅": {"valence": -0.55, "conduction": 0.63}}}, "lowest held charges as the Fermi level rises through the gap of Si₀.₇₅Ge₀.₂₅": {"HSE06": ["0", "−1"], "HISS": ["+1", "0", "−1"], "TASK": ["0", "−1"], "r²SCAN": ["0", "−1"]}, "charge_transition_levels": [{"charges": "+1/0", "eV": {"HSE06": -0.01, "HISS": 0.08, "TASK": -0.39, "r²SCAN": -0.22}, "against Si₀.₇₅Ge₀.₂₅": {"under the valence edge": ["HSE06", "TASK", "r²SCAN"], "in the gap": ["HISS"]}, "in_HSE06": {"both_charges_can_be_the_lowest": true, "mass_weighted_distortion_angstrom_root_u": 4.4, "from the edges of Si₀.₇₅Ge₀.₂₅, eV": {"over_valence": -0.01, "under_conduction": 0.92}, "from the edges of amorphous SiO₂, eV": {"over_valence": 3.85, "under_conduction": 3.63}, "at the fixed atoms of charge +1": {"vertical_level_eV": 0.36, "relaxation_energy_eV": 0.36}, "eV in a cell of twice the area": -0.02}}, {"charges": "0/−1", "eV": {"HSE06": 0.61, "HISS": 0.9, "TASK": 0.39, "r²SCAN": 0.37}, "against Si₀.₇₅Ge₀.₂₅": {"in the gap": ["HSE06", "HISS", "TASK", "r²SCAN"]}, "in_HSE06": {"both_charges_can_be_the_lowest": true, "mass_weighted_distortion_angstrom_root_u": 4.4, "from the edges of Si₀.₇₅Ge₀.₂₅, eV": {"over_valence": 0.61, "under_conduction": 0.31}, "from the edges of amorphous SiO₂, eV": {"over_valence": 4.46, "under_conduction": 3.02}, "at the fixed atoms of charge 0": {"vertical_level_eV": 1.0, "relaxation_energy_eV": 0.4}, "at the fixed atoms of charge −1": {"vertical_level_eV": 0.12, "relaxation_energy_eV": 0.48}, "eV in a cell of twice the area": 0.67}}], "U = E(q+1) + E(q−1) − 2E(q), in eV, by q": {"0": {"HSE06": 0.61, "HISS": 0.82, "TASK": 0.78, "r²SCAN": 0.59}}, "charge_states": [{"charge": "+1", "formation_energy_eV": {"HSE06": 0.47, "HISS": 0.28, "r²SCAN": 0.63}, "in_HSE06": {"net_spin_moment_mu_B": 0, "atoms": [{"atom": "H209", "bonds_angstrom": {"Si125": 1.496}, "iao_charge": -0.22}, {"atom": "Ge103", "bonds_angstrom": {"Si96": 2.327, "Ge95": 2.404, "Si105": 2.439}, "bond_angles_degrees": [104.8, 118.9, 128.1], "iao_charge": 0.13, "iao_charge_in_the_clean_stack": -0.24}, {"atom": "Si125", "bonds_angstrom": {"H209": 1.496, "O201": 1.606, "O191": 1.623, "O152": 1.625}, "bond_angles_degrees": [102.9, 103.5, 107.9, 111.7, 112.7, 118.0], "iao_charge": 1.64, "iao_charge_in_the_clean_stack": 1.51}], "new_bonds_angstrom": {"Si125–H209": 1.5}, "broken_bonds_angstrom": {"Ge103–Si125": 3.47}, "largest_move_of_a_host_atom_angstrom": {"within 5 Å": 0.64, "beyond": 0.24}, "localised_orbitals": [{"eV": 0.29, "spin": "both", "filling": 0.0, "share_on_the_near_atoms": 0.55, "largest_shares": {"Ge103": 0.38, "H209": 0.08}}], "included_correction_for_periodic_images_eV": 0.03, "near_atoms_angstrom": {"H209": [-0.02, -0.16, -0.58], "Si125": [0.88, -1.19, 0.03], "O201": [0.9, -1.13, 1.63], "O200": [-2.48, 0.36, -0.06], "O191": [2.35, -0.75, -0.51], "O152": [0.27, -2.6, -0.51], "Si105": [-2.01, 1.46, -1.17], "O198": [-1.55, -0.58, 2.26], "Ge103": [-0.6, 0.26, -2.75], "O174": [-1.32, 2.69, -0.35], "Si117": [-2.58, 0.45, 1.57], "Si137": [-0.17, -1.17, 2.86], "Si131": [3.38, 0.52, -0.58], "O196": [2.69, 1.77, -1.36], "O206": [-2.2, 1.97, 1.99], "Si135": [-1.57, 3.22, 1.18], "Si123": [-0.93, -3.71, -0.61], "Si96": [1.11, 1.11, -4.09], "Ge95": [-1.56, -1.52, -4.05]}}, "change of HSE06's formation energy in a cell of twice the area, eV": 0.03, "higher_forms_without_the_electronic_search": {"r²SCAN": [{"eV_higher": 0.49, "net_spin_moment_mu_B": 0, "new_bonds_angstrom": {"O208–H209": 0.98}}, {"eV_higher": 0.62, "net_spin_moment_mu_B": 0, "new_bonds_angstrom": {"O200–H209": 0.99}}, {"eV_higher": 0.67, "net_spin_moment_mu_B": 0, "new_bonds_angstrom": {"O203–H209": 0.99}}, {"eV_higher": 0.76, "net_spin_moment_mu_B": 0, "new_bonds_angstrom": {"O190–H209": 0.98}}, {"eV_higher": 1.97, "net_spin_moment_mu_B": 0, "new_bonds_angstrom": {"Si90–O203": 1.64, "Si98–Si123": 2.42, "O208–H209": 0.99}, "broken_bonds_angstrom": {"Si90–Si98": 3.07, "Si123–O203": 3.38}}]}}, {"charge": "0", "formation_energy_eV": {"HSE06": 0.47, "HISS": 0.36, "r²SCAN": 0.41}, "in_HSE06": {"net_spin_moment_mu_B": 1, "atoms": [{"atom": "H209", "bonds_angstrom": {"Si125": 1.46}, "iao_charge": -0.21}, {"atom": "Ge103", "bonds_angstrom": {"Si96": 2.331, "Ge95": 2.403, "Si105": 2.416}, "bond_angles_degrees": [102.4, 113.2, 119.5], "iao_charge": -0.14, "iao_charge_in_the_clean_stack": -0.24}, {"atom": "Si125", "bonds_angstrom": {"H209": 1.46, "O201": 1.624, "O191": 1.629, "O152": 1.636}, "bond_angles_degrees": [106.2, 106.3, 108.9, 109.4, 110.4, 115.2], "iao_charge": 1.59, "iao_charge_in_the_clean_stack": 1.51}], "new_bonds_angstrom": {"Si125–H209": 1.46}, "broken_bonds_angstrom": {"Ge103–Si125": 3.33}, "largest_move_of_a_host_atom_angstrom": {"within 5 Å": 0.93, "beyond": 0.44}, "hirshfeld_spins": {"Ge103": 0.51}, "hyperfine_couplings_MHz": [{"atom": "Ge103", "isotope": "Ge-73", "isotropic": -117.3, "principal_values": [-173.3, -89.8, -88.7]}, {"atom": "Si87", "isotope": "Si-29", "isotropic": -35.9, "principal_values": [-44.4, -32.3, -30.8]}, {"atom": "H209", "isotope": "H-1", "isotropic": 31.1, "principal_values": [26.5, 28.6, 38.2]}, {"atom": "Si105", "isotope": "Si-29", "isotropic": 18.5, "principal_values": [9.8, 22.2, 23.4]}], "included_correction_for_periodic_images_eV": 0.0, "near_atoms_angstrom": {"H209": [0.0, 0.0, 0.0], "Si125": [0.88, -1.15, 0.2], "O201": [1.03, -1.34, 1.8], "O191": [2.33, -0.72, -0.42], "O200": [-2.46, 0.33, -0.08], "O152": [0.22, -2.49, -0.45], "Si105": [-1.88, 1.35, -1.22], "Ge103": [-0.41, 0.05, -2.63], "O198": [-1.46, -0.61, 2.23], "O174": [-1.24, 2.62, -0.38], "Si117": [-2.5, 0.41, 1.55], "Si137": [-0.13, -1.24, 2.92], "Si131": [3.35, 0.54, -0.58], "O196": [2.66, 1.78, -1.37], "O206": [-2.13, 1.94, 1.97], "Si135": [-1.52, 3.18, 1.12], "Si123": [-0.92, -3.65, -0.61], "Si96": [1.03, 1.14, -4.1], "Ge95": [-1.58, -1.47, -4.08]}}, "change of HSE06's formation energy in a cell of twice the area, eV": 0.02, "higher_forms_without_the_electronic_search": {"r²SCAN": [{"eV_higher": 1.86, "net_spin_moment_mu_B": 1, "new_bonds_angstrom": {"O208–H209": 0.97}, "broken_bonds_angstrom": {"Si99–O208": 2.47}}, {"eV_higher": 1.93, "net_spin_moment_mu_B": 1}]}}, {"charge": "−1", "formation_energy_eV": {"HSE06": 1.07, "HISS": 1.26, "r²SCAN": 0.78}, "in_HSE06": {"net_spin_moment_mu_B": 0, "atoms": [{"atom": "H209", "bonds_angstrom": {"Si125": 1.46}, "iao_charge": -0.21}, {"atom": "Ge103", "bonds_angstrom": {"Si96": 2.359, "Ge95": 2.441, "Si105": 2.455}, "bond_angles_degrees": [93.7, 102.3, 106.9], "iao_charge": -0.35, "iao_charge_in_the_clean_stack": -0.24}, {"atom": "Si125", "bonds_angstrom": {"H209": 1.46, "O191": 1.634, "O152": 1.642, "O201": 1.649}, "bond_angles_degrees": [100.9, 104.4, 105.8, 108.5, 116.9, 118.2], "iao_charge": 1.54, "iao_charge_in_the_clean_stack": 1.51}], "new_bonds_angstrom": {"Si125–H209": 1.46}, "broken_bonds_angstrom": {"Ge103–Si125": 2.98}, "largest_move_of_a_host_atom_angstrom": {"within 5 Å": 0.99, "beyond": 0.49}, "included_correction_for_periodic_images_eV": 0.01, "near_atoms_angstrom": {"H209": [0.05, 0.05, 0.2], "Si125": [0.9, -1.14, 0.22], "O200": [-2.41, 0.28, -0.11], "Ge103": [-0.12, -0.2, -2.42], "Si105": [-1.74, 1.25, -1.28], "O191": [2.38, -0.73, -0.33], "O201": [1.07, -1.38, 1.84], "O152": [0.23, -2.54, -0.33], "O198": [-1.45, -0.65, 2.24], "O174": [-1.21, 2.58, -0.4], "Si117": [-2.47, 0.38, 1.5], "Si137": [-0.12, -1.27, 2.92], "O206": [-2.1, 1.9, 1.95], "Si131": [3.36, 0.54, -0.58], "O196": [2.64, 1.76, -1.38], "Si135": [-1.52, 3.14, 1.08], "Si123": [-0.93, -3.65, -0.59], "Si96": [0.94, 1.11, -4.07], "Ge95": [-1.53, -1.37, -4.04]}}, "change of HSE06's formation energy in a cell of twice the area, eV": 0.08, "higher_forms_without_the_electronic_search": {"r²SCAN": [{"eV_higher": 1.1, "net_spin_moment_mu_B": 0, "new_bonds_angstrom": {"Ge103–H209": 1.54}, "broken_bonds_angstrom": {"Ge95–Ge103": 3.29}}, {"eV_higher": 1.2, "net_spin_moment_mu_B": 0, "new_bonds_angstrom": {"Si98–H209": 1.52}}, {"eV_higher": 1.6, "net_spin_moment_mu_B": 0, "new_bonds_angstrom": {"Si105–H209": 1.52}}, {"eV_higher": 1.64, "net_spin_moment_mu_B": 0, "new_bonds_angstrom": {"Si117–H209": 1.51}}, {"eV_higher": 1.73, "net_spin_moment_mu_B": 0, "new_bonds_angstrom": {"Si127–H209": 1.49}}, {"eV_higher": 1.91, "net_spin_moment_mu_B": 0, "new_bonds_angstrom": {"Si123–H209": 1.56}}, {"eV_higher": 2.0, "net_spin_moment_mu_B": 0, "new_bonds_angstrom": {"Si124–H209": 1.53}}, {"eV_higher": 2.13, "net_spin_moment_mu_B": 0, "new_bonds_angstrom": {"O208–H209": 0.96}, "broken_bonds_angstrom": {"Si98–O208": 3.3}}]}}], "agreement_of_the_functionals": {"formation_energies_of_one_sign": "3 of 3"}, "run_times": ["r²SCAN relaxation in our DFT code (208 atoms): 37 s on 16 vCPUs (AMD EPYC).", "search of the defect's forms with the learned potential PET-MAD, 2 runs (209 atoms): 381 to 464 s each on 16 vCPUs (AMD EPYC, Intel Xeon).", "r²SCAN single point with a search for lower states in our DFT code (208 atoms): 97 s on 16 vCPUs (AMD EPYC).", "r²SCAN rough single points on the proposed forms in our DFT code, 8 runs (209 atoms): 58 to 113 s each on 16 vCPUs (AMD EPYC 9755, Intel Xeon 6975P-C).", "r²SCAN relaxation in our DFT code, 34 runs (208 to 209 atoms): 10 to 32 s each on one H100.", "relaxations with a learned potential, and not DFT, 6 runs (209 atoms): 8 to 12 s each on one shared H100.", "r²SCAN single point with a search for lower states in our DFT code, 3 runs (209 atoms): 10 to 15 s each on one H100.", "HSE06 relaxation in our DFT code (208 atoms): 221 s on 16 vCPUs (AMD EPYC).", "HSE06 single point with a search for lower states in our DFT code, 8 runs (208 to 209 atoms): 29 to 54 s each on one H100.", "HSE06 relaxation in our DFT code, 6 runs (209 to 417 atoms): 15 to 56 s each on one H100.", "HISS single point with a search for lower states in our DFT code, 3 runs (209 atoms): 44 s each on one H100.", "HISS single point with a search for lower states in our DFT code (208 atoms): 58 s on one H200.", "TASK single point with a search for lower states in our DFT code, 3 runs (209 atoms): 11 to 13 s each on one H100.", "TASK single point with a search for lower states in our DFT code (208 atoms): 91 s on 16 vCPUs (AMD EPYC).", "HSE06 relaxation in our DFT code (416 atoms): 40 s on one H200."]}